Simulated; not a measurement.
{"formula": "InAl7N8", "space_group": "Cm", "property": "vacancy", "of": {"defect": "In vacancy", "charge": 0}, "method": {"name": "r²SCAN supercell, relaxed in a fixed cell", "program": "dft", "known_error": "In 25 pure metals the vacancy's energy was 0.3 eV from the measured one on average and up to 1.1 eV off, and five vacancies other than O's in compounds with a gap were 0.2 to 1.1 eV too low; no alloy or metallic compound was checked, and of magnetic compounds only two oxides, whose O vacancies were 0.3 and 0.9 eV too high."}, "notes": ["It is in a supercell of 96 atoms that repeats every 10.2 Å.", "In the compound the chemical potential of In is at most its element's, and wherever it is lower, the vacancy costs less by as much.", "Only the neutral defect was calculated, though in a crystal with a gap a charged one may cost less.", "The remaining notes are on the crystal's structure and ground state.", "The gap in r²SCAN is typically 20 to 30% too narrow, by our tests."], "caution": "Some of these results are doubtful; see the notes after them.", "values": {"formation_energy_with_its_atom_put_in_its_element_eV": 5.65, "the_same_with_no_atom_moved_eV": 6.0, "element_as": "tetragonal In (space group I4/mmm)", "change_of_net_moment_muB": 3.0}, "structure": {"cell": {"a": 10.17, "b": 6.314, "c": 7.463, "beta": 132.77}, "sites": [["In", "2a", 0, 0, 0], ["Al", "2a", 0.0872, 0, 0.6678], ["Al", "2a", 0.5007, 0, 0.0077], ["Al", "2a", 0.5767, 0, 0.6676], ["Al", "4b", 0.2497, 0.2528, 0.5039], ["Al", "4b", 0.3372, 0.2498, 0.1753], ["N", "2a", 0.2086, 0, 0.0022], ["N", "2a", 0.277, 0, 0.6696], ["N", "2a", 0.6919, 0, 0.0059], ["N", "2a", 0.7505, 0, 0.6437], ["N", "4b", 0.0273, 0.2674, 0.1858], ["N", "4b", 0.4389, 0.2528, 0.5055]], "relaxed_in": "r²SCAN", "starting_structure": "an ordered model of a disordered alloy, made by putting other elements into a structure from the Materials Project or the Crystallography Open Database and relaxing it with the learned potential PET-OMat"}, "ground_state": {"method": "r²SCAN", "program": "dft", "energy_above_hull_meV_per_atom": 46, "magnetic_order": "none"}, "notes_on_the_results": {"notes": ["Relaxing moves the nearest atoms: 4 N by 0.03 Å inwards on average.", "The crystal's gap in r²SCAN is 3.78 eV, and the vacancy leaves 1.0 electrons in it, about 0.4 eV above the valence band, and 3.0 empty states in it, about 1.5 eV above the valence band.", "Many real oxides, nitrides and halides trap a hole on one or two anions beside a cation's vacancy, and a functional without exact exchange tends to spread it. So such a vacancy's empty levels may lie much deeper in the gap, and nothing here shows that it is a shallow acceptor.", "A learned potential (PET-OMat) gave DFT its first guess, and found no other low minimum by pushing the atoms around this vacancy. Four further starting structures for DFT had a new bond between two of the vacancy's anions. Those gave no clearly lower form. Also relaxed: the same site from a starting structure with bonded anions, 2.16 eV higher (its largest move is N's 1.04 Å, its shortest new contact is N–N at 1.40 Å and its highest filled level lies about 1.3 eV above the valence band); the same site from a starting structure with bonded anions, 2.47 eV higher (its largest move is N's 1.11 Å, its shortest new contact is N–N at 1.40 Å and its highest filled level lies about 1.3 eV above the valence band)."]}, "run_times": {"this_property": ["The learned potential PET-OMat, relaxations of a supercell with a vacancy (95 atoms, 1 defect position): 49 s on 16 vCPUs (AMD EPYC).", "r²SCAN relaxation in a fixed cell, 11 runs (6 k-points): from 22 s (96 atoms, 5 steps) to 55 s (95 atoms, spin-polarised, 5 steps) on 16 vCPUs (AMD EPYC), summing to 7.9 min.", "r²SCAN single point, 15 runs (95 atoms, spin-polarised): from 27 s (6 k-points) to 91 s (3×3×3 k-mesh) on 16 vCPUs (AMD EPYC), summing to 9.2 min.", "r²SCAN single point, 2 runs (16 atoms): 5 s (36 k-points) and 13 s (162 k-points) on 4 vCPUs (AMD EPYC).", "Together these used 4.8 vCPU-hours.", "Its runs, timed or not, include those on the perfect crystal, but not any shared ones behind its element's energy."]}}